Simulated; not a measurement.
{"formula": "Ti4NbN", "space_group": "C2/c", "property": "orbital make-up of the electronic states", "method": {"name": "r²SCAN, with Löwdin's projections of the states", "program": "our DFT code", "known_error": "In our tests on 61 crystals, our DFT code and VASP agreed within 0.05 eV on a centre and 1 point on a share nine times in ten, but another choice of orbitals often changes a share by 10 to 60% of itself, and typically moves a centre by 0.1 eV, or by 0.3 for an early metal's d and 0.7 for a metal's p."}, "notes": ["Our DFT code projects the states on free atoms' orbitals, made orthogonal by Löwdin's method, and our own script averages over energy, so counts and shares are approximate.", "A shell's centre is the mean energy of the middle 80% of its filled states, over all its element's atoms, and its marks are the means around their 10% and 90% points. Its count includes its share of the bonds, so a formally empty shell has one too.", "What a shell has below the lowest energy that is counted, as in the 2s bands of N, O and F, is left out, so its count can be short.", "Energies are from the Fermi level, and states are counted down to −12 eV. A shell may have gaps between its marks, so its centre is a mean and needn't be a level. Weight in a distant band can pull a mark far out, and the centre too.", "Densities of states are of both spins, and are converged to about 5%, except beside narrow peaks and in dips. Those at the Fermi level are averaged over about 0.1 eV, so beside a steep edge they take in its tail.", "The rest of the states lies in shells that aren't named, such as most elements' outer s, or in no orbital, as between the atoms. Most metals' empty p shells aren't projected on, so their neighbours' counts and shares take in part of that weight."], "values": {"filled_shells": {"Ti 3d": {"electrons_per_atom": 2.8, "centre_eV": -1.4, "lower_mark_eV": -4.5, "upper_mark_eV": -0.3}, "Nb 4d": {"electrons_per_atom": 4.4, "centre_eV": -1.39, "lower_mark_eV": -2.5, "upper_mark_eV": -0.4}, "N 2p": {"electrons_per_atom": 4.1, "centre_eV": -5.25, "lower_mark_eV": -6.0, "upper_mark_eV": -3.4}}, "states_at_the_fermi_level_per_eV_per_atom": 0.74, "mean_states_per_eV_per_atom_in_ranges_from_the_fermi_level": {"−1.5 to 0 eV": 1.16, "−0.3 to 0 eV": 0.97, "0 to 0.3 eV": 0.72, "0 to 1.5 eV": 0.83}, "shares_at_the_fermi_level_percent": {"Ti 3d": 66, "Nb 4d": 18, "N 2p": 1, "the rest": 15}, "states_at_the_fermi_level_per_eV_per_atom_of_its_element": {"Ti 3d": 0.73, "Nb 4d": 0.78, "N 2p": 0.058}}, "structure": {"cell": {"a": 13.322, "b": 4.87, "c": 5.698, "beta": 98.61}, "sites": [["Ti", "8f", 0.1085, 0.0438, 0.9663], ["Ti", "8f", 0.1985, 0.4529, 0.6977], ["Nb", "4e", 0, 0.4701, 0.25], ["N", "4c", 0.25, 0.25, 0]], "relaxed_in": "r²SCAN", "starting_structure": "a calculated one from the Alexandria database"}, "ground_state": {"method": "r²SCAN", "program": "our DFT code", "energy_above_hull_meV_per_atom": 60, "magnetic_order": "none"}, "notes_on_the_results": {"notes": ["Within 1.5 eV of the Fermi level the density of states, per eV and atom and averaged over about 0.1 eV, is highest (1.50) at −0.70 eV. It stays above half of that from −1.33 to −0.03 eV. Within 1.5 eV of the Fermi level it is lowest (0.63) at −1.40 eV."]}, "run_times": {"this_property": ["Our DFT code, r²SCAN single point with density of states (12 atoms, 448 k-points, 2,700-point k-mesh for the density of states): 99 s on 16 vCPUs (AMD EPYC)."]}}